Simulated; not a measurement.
{"formula": "Cs2PbPdF6", "space_group": "Fm-3m", "property": "relaxed structure and formation energy", "method": {"name": "r²SCAN", "program": "dft", "known_error": "On oxides and halides in our tests, it missed measured formation enthalpies by 0.07 eV per atom and volumes by 1% on average. Its competing phases and elements may have used any of our builds. Put on one zero, their energies agreed within 0.13 meV per atom in nine of ten, but about one magnetic run in fifty ended in another state."}, "notes": ["A learned potential took the relaxation's first steps, and DFT finished it. No distortion of lower symmetry was looked for, except any that an order of spins or orbitals brings, so the crystal may be unstable against one.", "The values with spin–orbit coupling rest on a further run, with no atom moved and the spins started along c. All the others leave it out. In our tests on four compounds of Pb, formation energies lay 0.12 eV per atom below measured enthalpies on average without the coupling, and 0.03 below with it.", "The hull is built from a list of measured and predicted phases of these elements, in the same method. Most of those were relaxed by a learned potential and then loosely by DFT, which in a few left the potential's cell as it was.", "In our tests the cohesive energies of 22 transition metals missed by 0.4 eV per atom on average, and a compound carries its elements' errors in proportion.", "Without spin–orbit coupling, which lowers free atoms of Tl, Pb, Bi and Po, the cohesive energy is too high.", "The formation energy is relative to bcc Cs, fcc Pb, fcc Pd (ferromagnetic in r²SCAN, unlike the real metal; the moments lower that metal by about 10 meV per Pd atom) and F₂ molecules.", "Our list of phases has no other structure of this formula, so none was compared.", "Its gap is called direct or indirect in the zone of the magnetic cell, which is twice as large as the crystal's primitive cell and folds its bands.", "r²SCAN can choose the wrong magnetic order, or give one to a crystal that really has none."], "caution": "Some of these results are doubtful; see the notes after them.", "structure": {"cell": {"a": 9.196}, "sites": [["Cs", "8c", 0.25, 0.25, 0.25], ["Pb", "4a", 0, 0, 0], ["Pd", "4b", 0.5, 0.5, 0.5], ["F", "24e", 0.2623, 0, 0]], "relaxed_in": "r²SCAN", "before_relaxation": {"source": "a calculated one from the Alexandria database", "space_group": "Fm-3m", "cell": {"a": 9.327}, "sites": [["Cs", "8c", 0.25, 0.25, 0.25], ["Pb", "4a", 0, 0, 0], ["Pd", "4b", 0.5, 0.5, 0.5], ["F", "24e", 0.2613, 0, 0]]}}, "values": {"formation_energy_eV_per_atom": -2.416, "energy_above_hull_meV_per_atom": 20, "cohesive_energy_eV_per_atom": 3.77, "band_gap_eV": 1.82, "gap_is_direct": false, "least_direct_gap_eV": 1.84, "density_g_per_cm3": 5.92, "volume_Å3_per_atom": 19.44, "magnetic_order": "antiferromagnetic", "kind_of_order_is_decided_in_this_method": true, "net_moment_μB_per_formula_unit": 0.0, "formation_energy_with_spin_orbit_eV_per_atom": -2.381, "band_gap_with_spin_orbit_eV": 1.73, "dimensions_of_bonding": 3, "is_polar": false, "nearest_neighbours_Å": {"Pd–F": 2.19, "Pb–F": 2.41, "Cs–F": 3.25}, "neighbours": {"Cs": "12 F at 3.25 Å [CsF₁₂ cuboctahedron]", "Pb": "6 F at 2.41 Å [PbF₆ octahedron]", "Pd": "6 F at 2.19 Å [PdF₆ octahedron]", "F": "1 Pd at 2.19 Å, 1 Pb at 2.41 Å (Pd–F–Pb 180°) and 4 Cs at 3.25 Å"}, "shortest_distances_of_other_pairs_Å": {"Cs–Pb": 3.98, "Cs–Pd": 3.98}, "lowest_mixture_of_other_formulas": [{"formula": "Cs2PdF4", "space_group": "P4/mmm", "share_of_atoms": 0.7, "formation_energy_eV_per_atom": -2.384, "structure_is_from": "OQMD"}, {"formula": "PbF2", "space_group": "Fm-3m", "share_of_atoms": 0.3, "formation_energy_eV_per_atom": -2.557, "structure_is_from": "the Materials Project"}], "energy_above_that_mixture_meV_per_atom": 20}, "notes_on_the_results": {"notes": ["Through its 6 F, Pb shares corners with 6 Pd. Through its 6 F, Pd shares corners with 6 Pb. That count leaves out Cs.", "Without a U, the gap in r²SCAN of a compound with moments on an open d shell can be several times too narrow."]}, "run_times": {"relaxation_and_ground_state": ["The learned potential PET-MAD, first guess at the structure, which DFT may not use (10 atoms): 8 s on 4 vCPUs (AMD EPYC).", "r²SCAN single point, 6 runs: from 5 s (10 atoms, 4×4×4 k-mesh, light settings) to 18 s (10 atoms, 6×6×6 k-mesh, spin-polarised) on 4 vCPUs (Intel Xeon), summing to 63 s.", "r²SCAN single point (20 atoms, 108 k-points, spin-polarised): 30 s on 16 vCPUs (Intel Xeon).", "r²SCAN relaxation (10 atoms, 4×4×4 k-mesh, spin-polarised, 5 steps): 11 s on 4 vCPUs (Intel Xeon).", "r²SCAN single point with band energies, 3 runs (20 atoms, spin-polarised): from 13 s (108 k-points, bands at 20 k-points) to 62 s (108 k-points, bands at 41 k-points) on 16 vCPUs (Intel Xeon), summing to 88 s.", "r²SCAN+SOC single point with band energies (20 atoms, 25 k-points, bands at 10 k-points): 20 s on 16 vCPUs (AMD EPYC).", "Together these used 42 vCPU-minutes."]}}